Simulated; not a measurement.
{"formula": "Fr2Li3GaO4", "space_group": "Ibam", "property": "relaxed structure and formation energy", "method": {"name": "r²SCAN", "program": "dft", "known_error": "On oxides and halides in our tests, it missed measured formation enthalpies by 0.07 eV per atom and volumes by 1% on average."}, "notes": ["A learned potential took the relaxation's first steps, and DFT finished it. No distortion of lower symmetry was looked for, except any that an order of spins or orbitals brings, so the crystal may be unstable against one.", "The values with spin–orbit coupling rest on a further run, with no atom moved. All the others leave it out.", "The hull is built from a list of measured and predicted phases of these elements, in the same method. Most of those were relaxed by a learned potential and then loosely by DFT, which in a few left the potential's cell as it was.", "A label such as Li1 counts that element's sites, in the structure's order.", "Our list of phases has no other structure of this formula, so none was compared.", "Nearly all the compounds of Fr from which the hull is built are copies of like elements' compounds, so a missing competing phase is likelier than usual.", "Francium has no stable isotope, so this crystal is radioactive.", "The gap in r²SCAN is typically 20 to 30% too narrow, by our tests."], "values": {"formation_energy_eV_per_atom": -1.857, "energy_above_hull_meV_per_atom": 0, "band_gap_eV": 4.04, "gap_is_direct": true, "least_direct_gap_eV": 4.04, "density_g_per_cm3": 6.4, "volume_Å3_per_atom": 15.59, "magnetic_order": "none", "formation_energy_with_spin_orbit_eV_per_atom": -1.859, "band_gap_with_spin_orbit_eV": 3.98, "least_direct_gap_with_spin_orbit_eV": 3.98, "dimensions_of_bonding": 3, "is_polar": false, "nearest_neighbours_Å": {"Ga–O": 1.88, "Li–O": 2.0, "Fr–O": 3.29}, "neighbours": {"Fr": "8 O (2 at 3.29, 2 at 3.31 and 4 at 3.38 Å) [FrO₈ cube; 2 more O at 3.87 Å]", "Li1": "4 O at 2.00 Å [LiO₄, with angles of 94, 107 and 130°]", "Li2": "4 O (2 at 2.04 and 2 at 2.05 Å) [LiO₄, with angles of 91, 103, 104 and 130°]", "Ga": "4 O at 1.88 Å [GaO₄ tetrahedron, angles 102 to 126°]", "O": "1 Ga at 1.88 Å, 3 Li (1 at 2.00, 1 at 2.04 and 1 at 2.05 Å) and 4 Fr (1 at 3.29, 1 at 3.31 and 2 at 3.38 Å)"}, "shortest_distances_of_other_pairs_Å": {"Li–Li": 2.44, "Li–Ga": 2.55, "Fr–Li": 3.46, "Fr–Ga": 3.53, "Fr–Fr": 3.56}, "lowest_mixture_of_other_formulas": [{"formula": "Fr3GaO3", "space_group": "C2/m", "share_of_atoms": 0.467, "formation_energy_eV_per_atom": -1.607, "structure_is_by_analogy": true}, {"formula": "Li5GaO4", "space_group": "Pbca", "share_of_atoms": 0.333, "formation_energy_eV_per_atom": -2.101, "structure_is_from": "the Materials Project"}, {"formula": "Li2O", "space_group": "Fm-3m", "share_of_atoms": 0.2, "formation_energy_eV_per_atom": -1.982, "structure_is_from": "the Materials Project"}], "energy_above_that_mixture_meV_per_atom": -10}, "structure": {"cell": {"a": 5.1, "b": 10.149, "c": 12.049}, "sites": [["Fr", "8j", 0.2419, 0.1267, 0], ["Li", "4a", 0, 0, 0.25], ["Li", "8g", 0, 0.2409, 0.25], ["Ga", "4b", 0.5, 0, 0.25], ["O", "16k", 0.2317, 0.3829, 0.1794]], "relaxed_in": "r²SCAN", "before_relaxation": {"source": "a guess, made by putting other elements into another crystal's structure, with its cell estimated from like compounds, by learned potentials and a fit to DFT's volumes", "space_group": "Ibam", "cell": {"a": 5.088, "b": 10.124, "c": 11.943}, "sites": [["Fr", "8j", 0.2444, 0.1266, 0], ["Li", "4a", 0, 0, 0.25], ["Li", "8g", 0, 0.2405, 0.25], ["Ga", "4b", 0.5, 0, 0.25], ["O", "16k", 0.2331, 0.3822, 0.1769]]}}, "notes_on_the_results": {"notes": ["Through its 4 O, Li1 shares edges with 2 Li and 2 Ga, and corners with 4 Li (Li–O–Li 129°). Through its 4 O, Li2 shares edges with 3 Li and 1 Ga, and corners with 2 Li (Li–O–Li 129°) and 2 Ga. Through its 4 O, Ga shares edges with 4 Li, and corners with 4 Li. That count leaves out Fr.", "The formation energy is relative to bcc Fr (a calculated form, as the solid has never been made), bcc Li, α-Ga and O₂ molecules.", "The relaxed crystal is itself among the listed phases, one built by analogy with a form of Cs₂Li₃GaO₄.", "No moments survive from a start with parallel spins.", "The band gap is direct, at Γ."]}, "run_times": {"relaxation_and_ground_state": ["The learned potential PET-MAD, first guess at the structure, which DFT may not use (20 atoms): 12 s on 4 vCPUs (AMD EPYC).", "r²SCAN single point, 3 runs (20 atoms): from 13 s (24 k-points) to 55 s (45 k-points, spin-polarised) on 4 vCPUs (Intel Xeon), summing to 1.8 min.", "r²SCAN relaxation (20 atoms, 45 k-points, 8 steps): 21 s on 16 vCPUs (AMD EPYC).", "r²SCAN single point with band energies (20 atoms, 45 k-points, bands at 50 k-points): 11 s on 16 vCPUs (Intel Xeon).", "r²SCAN single point with band energies (20 atoms, 45 k-points, bands at 15 k-points): 26 s on 4 vCPUs (Intel Xeon).", "r²SCAN+SOC single point with band energies (20 atoms, 24 k-points, bands at 11 k-points): 77 s on 16 vCPUs (Intel Xeon).", "Together these used 39 vCPU-minutes."]}}